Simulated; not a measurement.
{"property": "capture of carriers at a defect's level", "host": "hafnon, HfSiO₄", "formula": "HfSiO4", "space_group": "I4_1/amd", "defect": "Sb on a site of Hf", "symbol": "Sb_Hf", "level": "(-4/-5)", "series": ["Capture at the levels of Sb_Hf in hafnon, HfSiO₄", "Capture at the (-4/-5) level of Sb_Hf in hafnon, HfSiO₄, alone and with a neighbouring defect", "Capture at the (-4/-5) level of defects on a site of Hf in hafnon, HfSiO₄", "Capture at the (-4/-5) level of Sb on a cation's site, in several hosts"], "method": "Every value is calculated by DFT, and not measured, in our plane-wave PAW DFT code. Each is under its method's name: the screened hybrid HSE06; DD-r²SCAN, which is r²SCAN with a share of 1/ε∞ = 0.269 of unscreened exact exchange; the middle-range hybrid HISS; or plain r²SCAN, whose gap is too narrow. The cell has 180 sites, on r²SCAN's lattice, with one mean-value k-point and smooth cutoffs centred on 510 eV (HSE06 and HISS) and 540 eV (DD-r²SCAN and r²SCAN). Each charge's start came from a search of many sites, shapes and spins in r²SCAN and HSE06. HSE06 relaxed those starts. To find two states that a downhill path joins, one charge's structure is then given the other charge and relaxed. Each method relaxed both states at those spins, and followed each along the line through the minima, with closed shells kept unpolarised. Lower electronic states were searched for at both minima's structures, and not at the other points. The points take a looser SCF tolerance than the default, which moved a test's energy by under 0.2 meV. Where the carrier leaves its orbital on the defect, the difference of the two curves is extended as a straight line. Levels have Kumagai and Oba's correction (Phys. Rev. B 89, 195205), and count from that method's own band edges. The ions beyond the cell are added, as a second vibration that a point charge displaces, to the relaxation energies, Huang–Rhys factors, light, barriers and cross-sections. Cross-sections follow Alkauskas, Yan and Van de Walle (Phys. Rev. B 90, 075202), on each method's anharmonic curves. All take HSE06's electron–phonon coupling with the bands within 26 meV of the edge, uncorrected for the cell's charge, and a point charge's Sommerfeld factor at HSE06's harmonic mean mass. That analysis is by our own code. There is no spin–orbit coupling, dispersion term, vibrational entropy or narrowing of the gap by vibrations.", "lab_check": {"result": "This kind missed most of the marks that were set before it was compared with measurements. Only its levels passed. The figures are HSE06's, mostly for Si, Ge and GaN, and no gate oxide or silicon nitride was checked.", "levels": "Passed in HSE06 and DD-r²SCAN, and missed in the other two. 55 of 57 were found, and missed by 0.13 eV on average (10% of the gap), and by up to 0.67. DD-r²SCAN's missed by 0.13, HISS's by 0.18 and r²SCAN's by 0.28. Differences within a host missed by 0.14 eV, which is 90% of their mean size, though those over 0.2 eV had the right sign in 93% of pairs. The only three in oxides (Ga₂O₃ and ZnO) were all about 0.4 eV too shallow (34 to 71% of their depth). HSE06's gaps of GaN and AlN are 8% too narrow, and the other hybrids' 5 to 16% too wide. Oxides' gaps may be further off.", "relaxation_energies": "Missed. 20 were too large by 0.17 eV on average (53% of the measured mean), as an offset and not a factor, and the other hybrids' were larger still. In GaN about 0.07 eV of that comes from how the measured ones are defined. Changes within a host were good to 28%, and those over 0.1 eV had the right sign in 96% of pairs. Ten phonon energies were 37% too low, largely as they leave out the ions beyond the cell.", "light": "Missed. All 16 energies were too low, by 0.45 eV on average (17%; DD-r²SCAN's missed by 12% and HISS's by 11%) and by up to 1.3 in ZnO, though changes over 0.2 eV within a host all had the right sign. Ten widths in GaN were within 11% on average, but their order was unreliable.", "cross_sections": "Missed badly. 30 of 44 got a value. The 16 that release under three times their relaxation energy were off by a median factor of 10, and by up to 10⁵. The other 14 were off by a median factor of about 6,000, and by up to 10¹⁰ or more, nearly all too low, as were all 7 at attractive centres.", "barriers": "Missed. The cross-sections' own had a value for only 11, which missed by 0.02 eV on average, or as much as their size. Of the 16 classical barriers on the curves, 8 were under 0.1 eV, and the rest were 0.12 to 2.3 eV. So a high barrier or a small cross-section here doesn't show that the real capture is slow."}, "known_error": "A random sample, of 69 levels of 25 defects, was repeated in HSE06 in a cell about twice as large, at one k-point. In gaps over 2 eV the levels moved by 0.3% of the gap on average, the relaxation energies by 1.5% of their mean and the barriers by 5% of theirs. In narrower gaps those were 1.3%, 7% and 27%, the last mostly in a few cases. Cross-sections typically moved under twofold, but at worst by over 10⁵ (in Ge). By the later, fuller set of those repeats, about one in nine distances between the minima, and one in seven Huang–Rhys factors, moved by 10% or more. Searching 26 crossings in all coordinates changed their barriers by about 20% of their mean, and lowered 5 by over 0.1 eV. In a small cell, VASP's HSE06 repeated 172 sums of the two relaxation energies to 0.3% of their mean in the wider gaps, and to 0.5% in the narrower. In one more it ended in another electronic state, and was 55% higher. A barrier that rests on an extended curve is rough. Searching 47 defects again, with three times the random moves, found a state that was over 0.1 eV lower at 5 of their 154 stable charges (3%), all in oxides.", "definitions": "Q is the mass-weighted distance along the straight line from the higher charge's minimum (x = 0) to the lower's (x = 1). A charge's relaxation energy is its energy at the other's structure above its own minimum. Its phonon energy is from the cell's curvature along Q about that minimum, and its Huang–Rhys factor counts the phonons in its relaxation. A barrier on the curves is the least classical energy at which the two states meet, with the carrier at its band's edge. Tunnelling or a crossing off the line can make a real activation energy far lower, and a repulsive centre's field adds to it. Marcus's is (released − λ)²/4λ, for the mean relaxation energy λ, where the two are within twofold. A capture is inverted if it releases more than the final charge's relaxation energy. Light's energies are vertical ones, between the level and that band's edge. They're given where they lie in the gap and both charges keep the carrier on the defect, and don't show that it glows. A width is at half height, for a Gaussian. It takes one vibration along the line for all those in the cell, and so is narrower than they would give wherever soft and stiff ones both take part. A cross-section is for direct capture by many phonons alone, into one final structure, and is the coefficient over √(3kT/m), with the density-of-states mass. It leaves out capture through excited or hydrogen-like states, other vibrations, Auger capture and light, so a real one can be far larger. The carrier is taken to be in its band, though many oxides trap holes by themselves. A host's atom between the sites, with an empty site beside it, has sometimes just swung aside by about 1 Å, with its bonds whole. A small v is a vacancy.", "notes_with_values_in_HSE06_unless_they_name_another_method": ["Some of these results are doubtful; see the notes after them."], "band_gap_eV": {"HSE06": 7.24, "DD-r²SCAN": 8.59, "HISS": 8.21, "r²SCAN": 5.99}, "level_above_valence_band_eV": {"HSE06": 6.47, "DD-r²SCAN": 7.28, "HISS": 7.21, "r²SCAN": 5.64}, "distance_between_the_minima_u½Å": {"HSE06": 3.08, "DD-r²SCAN": 3.02, "HISS": 3.03, "r²SCAN": 3.15}, "longest_move_of_an_atom_Å": {"HSE06": 0.21, "DD-r²SCAN": 0.21, "HISS": 0.22, "r²SCAN": 0.21}, "part_of_each_relaxation_energy_from_ions_beyond_the_cell_eV": 0.31, "states": [{"charge": -4, "net_spin_μB": 1, "structure_in_HSE06": "One O lies between the sites, with 2 Si at 1.78 to 1.83 Å, 1 O at 2.19 Å, 1 Hf at 2.27 Å and 1 Sb at 2.31 Å. One Sb lies 0.87 Å from an 8-fold site of Hf, with 6 O at 2.28 to 2.64 Å and 1 Si at 2.58 Å. A 3-fold site of O is empty, 1.46 Å from the O and 1.28 Å from the Sb. Those two atoms are 2.31 Å apart.", "relaxation_energy_eV": {"HSE06": 1.28, "DD-r²SCAN": 1.29, "HISS": 1.31, "r²SCAN": 1.27}, "phonon_energy_meV": {"HSE06": 30, "DD-r²SCAN": 30, "HISS": 31, "r²SCAN": 29}, "Huang_Rhys_factor": {"HSE06": 36.0, "DD-r²SCAN": 36.0, "HISS": 36.0, "r²SCAN": 37.0}}, {"charge": -5, "net_spin_μB": 0, "structure_in_HSE06": "One O lies between the sites, with 2 Si at 1.76 to 1.85 Å, 1 O at 2.18 Å, 1 Hf at 2.23 Å and 1 Sb at 2.27 Å. One Sb lies between the sites, with 6 O at 2.27 to 2.86 Å, 2 Si at 2.47 to 2.88 Å and 1 Hf at 2.87 Å. An 8-fold site of Hf is empty, 2.96 Å from the O and 1.04 Å from the Sb. A 3-fold site of O is empty, 1.48 Å from the O and 1.12 Å from the Sb. The two empty sites are 2.12 Å apart. Those two atoms are 2.27 Å apart.", "relaxation_energy_eV": {"HSE06": 1.23, "DD-r²SCAN": 1.28, "HISS": 1.31, "r²SCAN": 1.16}, "phonon_energy_meV": {"HSE06": 29, "DD-r²SCAN": 31, "HISS": 31, "r²SCAN": 28}, "Huang_Rhys_factor": {"HSE06": 35.0, "DD-r²SCAN": 35.0, "HISS": 36.0, "r²SCAN": 33.0}}], "electron_capture": {"reaction": "Sb_Hf(-4) + e⁻ → Sb_Hf(-5)", "centre": "repulsive", "energy_released_eV": {"HSE06": 0.77, "DD-r²SCAN": 1.31, "HISS": 1.0, "r²SCAN": 0.36}, "barrier_on_the_curves_eV": {"HSE06": 0.05, "DD-r²SCAN": 0.0, "HISS": 0.02}, "Marcus's_barrier_eV": {"HSE06": 0.05, "DD-r²SCAN": 0.0, "HISS": 0.02, "r²SCAN": 0.15}, "absorbed_light_that_frees_the_carrier_eV": {"HSE06": 2.05, "DD-r²SCAN": 2.6, "HISS": 2.31, "r²SCAN": 1.62}, "doubts_on_the_cross_section": "A point charge overstates the repulsion of so heavy or weakly screened a carrier.", "direct_multiphonon_cross_section_at_300_K_cm²": {"HSE06": "under 1e-24", "DD-r²SCAN": "under 1e-24", "HISS": "under 1e-24", "r²SCAN": "under 1e-24"}, "in_HSE06": {"coupling_eV_per_u½Å": 0.011, "coupling_taken_at": "Sb_Hf(-5)", "Sommerfeld_factor_at_300_K": 3.2e-13}}, "hole_capture": {"reaction": "Sb_Hf(-5) + h⁺ → Sb_Hf(-4)", "centre": "attractive", "energy_released_eV": {"HSE06": 6.47, "DD-r²SCAN": 7.28, "HISS": 7.21, "r²SCAN": 5.64}, "barrier_rests_on_an_extended_curve_in": "HSE06, DD-r²SCAN, HISS and r²SCAN", "barrier_on_the_curves_eV": {"HSE06": "over 2.5", "DD-r²SCAN": "over 2.5", "HISS": "over 2.5", "r²SCAN": "over 2.5"}, "Marcus's_barrier_eV": {"HSE06": "over 2.5", "DD-r²SCAN": "over 2.5", "HISS": "over 2.5", "r²SCAN": "over 2.5"}, "emitted_light_eV": {"HSE06": 5.19, "DD-r²SCAN": 5.99, "HISS": 5.9, "r²SCAN": 4.37}, "its_width_at_0_K_eV": {"HSE06": 0.56, "DD-r²SCAN": 0.56, "HISS": 0.57, "r²SCAN": 0.56}, "absorbed_light_that_frees_the_carrier_eV": {"DD-r²SCAN": 8.56}, "doubts_on_the_cross_section": "In HSE06 the capture releases over three times its relaxation energy, where one vibration gives far too little, and other routes usually take over. The coupling along the line is very weak, as it is where symmetry forbids it, so other vibrations, or a band just past the edge, may carry the capture. An attractive centre often captures much faster through its hydrogen-like states.", "direct_multiphonon_cross_section_at_300_K_cm²": {"HSE06": "under 1e-24", "DD-r²SCAN": "under 1e-24", "HISS": "under 1e-24", "r²SCAN": "under 1e-24"}, "in_HSE06": {"coupling_eV_per_u½Å": 0.0013, "coupling_taken_at": "Sb_Hf(-4)", "Sommerfeld_factor_at_300_K": 110.0}}, "agreement_between_methods": {"the_level_lies": {"in the gap's upper half": "HSE06, DD-r²SCAN, HISS and r²SCAN"}, "the_lower_barrier_on_the_curves_is": {"the electron's": "HSE06, DD-r²SCAN, HISS and r²SCAN"}, "the_electron's_capture_is": {"not inverted": "HSE06, HISS and r²SCAN", "inverted": "DD-r²SCAN"}, "the_hole's_capture_is": {"inverted": "HSE06, DD-r²SCAN, HISS and r²SCAN"}, "range_of_λ_among_the_hybrids_as_percent_of_its_mean": 4}, "atoms_in_HSE06": {"orbital_that_takes_the_carrier": "By Löwdin's projections at x = 0.5 and one k-point, which can make like atoms differ, it has 42% on Sb1 (mostly p), 20% on Hf1 (mostly d) and 6% on Si1 (mostly p), and 1% on the half of the atoms that is furthest from the defect.", "bonds_and_near_distances_that_change_most_Å_from_-4_to_-5": ["Sb1–O8 2.557 → 2.770", "O6–Sb1 2.436 → 2.624", "Sb1–Hf1 3.05 → 2.87", "Hf1–O11 2.343 → 2.469", "Si1–Sb1 2.578 → 2.470", "O3–Sb1 2.279 → 2.345", "Hf2–O6 2.056 → 2.000"], "columns": "atom | place at x = 0, in Å from the defect's middle | move to x = 1, in Å | moments at x = 0 and 1, in μB | Bader charges likewise", "nearest_atoms": ["O1 | -0.96 -0.74 0.05 | -0.01 -0.05 -0.04 | 0.04 0.00 | -1.59 -1.58", "Sb1 | 0.57 1.00 0.07 | 0.04 -0.16 -0.05 | 0.34 0.00 | 1.10 0.54", "Si1 | 0.33 -1.27 -1.13 | 0.01 -0.04 -0.04 | 0.09 0.00 | 2.46 2.45", "Si2 | -2.60 -1.39 0.29 | -0.01 0.00 0.00 | 0.00 0.00 | 3.30 3.30", "O2 | -1.79 -1.97 1.67 | 0.00 0.03 0.01 | 0.01 0.00 | -1.47 -1.47", "Hf1 | 0.28 -1.50 1.79 | 0.01 0.07 -0.04 | 0.20 0.00 | 2.66 2.59", "O3 | 2.63 1.79 0.61 | 0.01 0.05 -0.03 | 0.01 0.00 | -1.54 -1.54", "O4 | -3.11 -0.26 -0.86 | 0.00 0.00 -0.01 | 0.00 0.00 | -1.50 -1.50", "O5 | 0.50 -2.65 -0.16 | 0.00 -0.04 -0.04 | 0.00 0.00 | -1.53 -1.52", "O6 | 1.74 1.89 -1.86 | 0.10 0.11 -0.11 | 0.04 0.00 | -1.55 -1.56", "O7 | -0.80 -1.46 -2.36 | 0.00 -0.04 -0.03 | 0.01 0.00 | -1.51 -1.51", "O8 | 0.27 0.41 2.54 | -0.10 -0.06 0.17 | 0.07 0.00 | -1.56 -1.57", "O9 | -1.87 1.81 0.63 | 0.00 -0.02 0.00 | 0.00 0.00 | -1.54 -1.54", "O10 | -0.96 1.85 -1.91 | -0.10 0.13 -0.10 | 0.05 0.00 | -1.55 -1.55", "Hf2 | 3.70 1.83 -1.23 | 0.00 0.02 -0.01 | 0.01 0.00 | 2.83 2.81", "O11 | -0.86 -1.58 3.84 | -0.04 -0.07 0.06 | 0.01 0.00 | -1.55 -1.56"]}, "curves_in_HSE06": {"columns": "x | Q in u½Å | the cell's energy in eV above its own minimum, of Sb_Hf(-4) | of Sb_Hf(-5). Brackets mark a point that the curve leaves out, as one charge's electrons are changing their state there or before it, and a dash one that wasn't obtained.", "points": ["-1.69 | -5.22 | 2.493 | –", "-1.21 | -3.71 | 1.376 | (3.373)", "-0.78 | -2.40 | 0.593 | (2.530)", "-0.38 | -1.16 | 0.140 | 1.669", "0.00 | 0.00 | 0.000 | 0.926", "0.25 | 0.77 | 0.062 | 0.532", "0.50 | 1.54 | 0.247 | 0.240", "0.75 | 2.31 | 0.553 | 0.061", "1.00 | 3.08 | 0.977 | 0.000", "1.38 | 4.25 | 1.839 | 0.144", "1.77 | 5.47 | 2.986 | 0.605", "2.17 | 6.69 | (4.363) | 1.405", "2.59 | 7.97 | – | 2.605"]}, "host_crystal": {"primitive_cell_Å": ["3.2906 3.2906 2.9854", "-3.2906 -3.2906 2.9854", "3.2906 -3.2906 -2.9854"], "supercell_matrix": [[3, 1, 1], [-1, 0, 2], [-2, -3, -2]], "nearest_image_Å": 13.7, "means_over_directions_in_r²SCAN": {"optical_permittivity": 3.72, "static_permittivity": 11.6, "mean_longitudinal_optical_phonon_meV": 95}, "masses_of_one_band_and_valley_in_HSE06": {"electron": {"density_of_states": 6.1, "harmonic_mean": 2.6}, "hole": {"density_of_states": 3.6, "harmonic_mean": 2.3}}}, "notes_on_the_results": {"notes_with_values_in_HSE06_unless_they_name_another_method": ["Sb_Hf(-4) is never the lowest charge (a negative U), by at least 0.26 eV: -1 and -5 are equal at 6.73 eV from the valence band's edge.", "In Sb_Hf(-5), Sb has left its site.", "In HSE06, DD-r²SCAN, HISS and r²SCAN the charge correction of Sb_Hf(-5) is large or fits poorly, so the level is less sure."]}, "run_times": ["HSE06 relaxation and search for lower electronic states in our DFT code, 3 runs (180 atoms): 40 to 48 s each on one H100.", "HSE06 in our DFT code: both charges' relaxations, the points of both curves, and the searches for lower electronic states (180 atoms): 249 s on one H100.", "HSE06 relaxation of the perfect supercell, and band edges in the primitive cell, in our DFT code (180 atoms): 23 s on one H200.", "HSE06 electron–phonon couplings with the band edges in our DFT code (180 atoms): 265 s on one H100.", "DD-r²SCAN in our DFT code: both charges' relaxations, the points of both curves, and the searches for lower electronic states (180 atoms): 363 s on one H100.", "DD-r²SCAN relaxation of the perfect supercell, and band edges in the primitive cell, in our DFT code (180 atoms): 21 s on one H200.", "HISS in our DFT code: both charges' relaxations, the points of both curves, and the searches for lower electronic states (180 atoms): 311 s on one H100.", "HISS relaxation of the perfect supercell, and band edges in the primitive cell, in our DFT code (180 atoms): 57 s on one H200.", "r²SCAN in our DFT code: both charges' relaxations, the points of both curves, and the searches for lower electronic states (180 atoms): 1,497 s on 32 vCPUs (AMD EPYC 9755).", "r²SCAN relaxation of the perfect supercell, and band edges in the primitive cell, in our DFT code (180 atoms): 29 s on 32 vCPUs (AMD EPYC)."]}